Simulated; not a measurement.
{"formula": "CaAu2Zn5", "space_group": "Immm", "property": "electric field gradients and quadrupole couplings", "method": {"name": "r²SCAN", "program": "dft", "known_error": "These runs use's own PAW data, which differ from the ground state's."}, "notes": ["The gradients are for atoms at rest. Vzz is the tensor's principal value of largest size. A coupling is the size of eQVzz/h, for the isotope's tabulated quadrupole moment Q (Stone, IAEA, INDC(NDS)-0833, 2021). A site's number counts its element's sites in the structure's order.", "Spin–orbit coupling is left out, which can move the gradients at and beside Au. In our tests it moved some heavy elements' by next to nothing, and Bi's in Bi₂Se₃ by over half."], "caution": "Some of these results are doubtful; see the notes after them.", "values": {"sites": {"Ca": {"Vzz_1e21_V_per_m2": 2.79, "asymmetry": 0.09, "isotope": "43Ca", "quadrupole_coupling_size_MHz": 2.75, "highest_NQR_line_MHz": 0.588}, "Au": {"Vzz_1e21_V_per_m2": 16.7, "asymmetry": 0.82, "Vzz_axis": "along a", "isotope": "197Au", "quadrupole_coupling_size_MHz": 221, "highest_NQR_line_MHz": 122}, "Zn1": {"Vzz_1e21_V_per_m2": -5.78, "asymmetry": 0.02, "isotope": "67Zn", "quadrupole_coupling_size_MHz": 17.0, "highest_NQR_line_MHz": 5.11}, "Zn2": {"Vzz_1e21_V_per_m2": -3.02, "asymmetry": 0.61, "isotope": "67Zn", "quadrupole_coupling_size_MHz": 8.9, "highest_NQR_line_MHz": 2.51}}}, "structure": {"cell": {"a": 3.814, "b": 7.46, "c": 10.151}, "sites": [["Ca", "2a", 0, 0, 0], ["Au", "4j", 0.5, 0, 0.2432], ["Zn", "2d", 0.5, 0, 0.5], ["Zn", "8l", 0, 0.1903, 0.3679]], "relaxed_in": "r²SCAN", "starting_structure": "a calculated one from the Alexandria database"}, "ground_state": {"method": "r²SCAN", "program": "dft", "energy_above_hull_meV_per_atom": 56, "magnetic_order": "none"}, "notes_on_the_results": {"notes": ["By Löwdin's projections in the DFT code, Au's d orbitals hold 9.76 electrons, and dxy + dx²−y² − (dxz + dyz)/2 − dz² is −0.02, with z along the axis of Vzz. These counts move charge from anions to cations, so they compare only between sites with like neighbours, and to about 0.03 electron. A positive imbalance makes Vzz more positive, but uneven p orbitals, which aren't counted, often outweigh it.", "The gradient at Au is less sure than the known error says. Those of linear gold(I) were 11 to 38% too small, and those of square-planar gold(III) up to 1.9 mm/s off, most of all where the measured one is near zero.", "At Ca, Zn1 and Zn2, a coarser mesh of k-points may change the gradient by up to a quarter, or by 0.04 × 10²¹ V/m² where it is small.", "Where the asymmetry is near 1, Vzz's sign and axis say little."]}, "run_times": {"this_property": ["r²SCAN single point with electric field gradients (8 atoms, 3,024 k-points): 57 s on 4 vCPUs (Intel Xeon).", "r²SCAN single point with electric field gradients on a coarser k-mesh as a check (8 atoms, 1,600 k-points): 72 s on 4 vCPUs (Intel Xeon).", "r²SCAN single point (8 atoms, 640 k-points): 34 s on 4 vCPUs (AMD EPYC).", "Together these used 11 vCPU-minutes."]}}